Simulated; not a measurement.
{"formula": "Na3AuH4", "space_group": "Pmn2_1", "property": "band gap", "method": {"name": "HSE06, without phonons or spin–orbit coupling, but for the values that name the coupling", "program": "dft", "known_error": "In our tests on 150 semiconductors to which it gave 1 to 4 eV, HSE06 missed the measured gap by 0.3 eV on average, and was up to about 1 eV too narrow in ionic ones."}, "notes": ["HSE06's band edges were sought on its k-mesh, at points where the ground state's bands lie at or near their edges, and where its own levels pointed to a narrower gap. So a place that symmetry doesn't fix is usually taken from those bands, and is only rough.", "The change that spin–orbit coupling makes to the gap is from HSE06 made self-consistent with it.", "In our tests on 16 gaps under 4 eV, HSE06 with the coupling was 0.2 eV narrower than measured on average, and it can be 1 eV narrower in an ionic crystal.", "Coordinates of k are in the reciprocal axes of the conventional cell."], "structure": {"cell": {"a": 6.82, "b": 6.103, "c": 5.599}, "sites": [["Na", "2a", 0, 0.0955, 0], ["Na", "4b", 0.2411, 0.3334, 0.4936], ["Au", "2a", 0, 0.7921, 0.4804], ["H", "2a", 0, 0.0821, 0.4195], ["H", "2a", 0, 0.7799, 0.7979], ["H", "4b", 0.228, 0.6973, 0.3984]], "relaxed_in": "r²SCAN", "starting_structure": "a calculated one from the Alexandria database"}, "values": {"band_gap_eV": 2.75, "gap_type": "indirect, but nearly direct", "valence_top_at": "Γ", "conduction_bottom_at": "near k = (0, 0.15, 0)", "least_direct_gap_eV": 2.77, "least_direct_gap_at": "near k = (0, 0.15, 0)", "band_gap_with_spin_orbit_eV": 2.69, "least_direct_gap_with_spin_orbit_eV": 2.71}, "ground_state": {"method": "r²SCAN", "program": "dft", "energy_above_hull_meV_per_atom": 39, "band_gap_eV": 2.26, "band_gap_with_spin_orbit_eV": 2.2, "magnetic_order": "none"}, "notes_on_the_results": {"notes": ["At their nearest, the two edges' k-points lie 0.15 Å⁻¹ apart."]}, "run_times": {"this_property": ["HSE06 single point with band energies, 2 runs (16 atoms): 15 s (3×3×3 k-mesh, bands at 1 k-point) and 51 s (54 k-points, bands at 6 k-points) on 16 vCPUs (Intel Xeon).", "HSE06+SOC single point with band energies (16 atoms, 3×3×3 k-mesh, bands at 1 k-point): 97 s on 16 vCPUs (Intel Xeon).", "Together these used 43 vCPU-minutes."]}}